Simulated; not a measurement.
{"material": "amorphous SiO₂/largely crystalline HfO₂ with an oxide layer of 50% Pr and 50% Zr", "family": "dipole layers between amorphous silica and largely crystalline hafnia", "design": {"dopant": "Zr", "codopant": "Pr", "share": 50}, "added_cations_1e14_per_cm2": {"Pr": 3.63, "Zr": 3.63}, "method": "Learned potentials made this structure. NEP89 quenched the two films, and PET-MAD relaxed them, and then, with every mass set to 25 u, melted the middle of the stack at 5000 K, held it at 3200 K for 4.5 ps, cooled it to 1400 K in 9 ps and then to 100 K, and relaxed it. r²SCAN in our DFT code at 500 eV (PAW, Γ point, dipole correction) then relaxed it for up to 12 steps, towards 0.12 eV/Å. Atoms tagged 0 stayed where the potentials put them, and those tagged 2 moved as one body. The undoped stacks' and crystalline oxides' values were calculated beforehand in our DFT code, with the same PAW files. A threshold shift is the vacuum step of a blank, which is the same stack with a layer of HfO₂, less this stack's. The learned potential is poor for open 4f shells, so it melted La in place of Pr, and only the DFT relaxation tells the two apart. There Pr is trivalent, with its 4f electrons held in the core, so their levels are left out of the gap.", "check_against_measurements": "This method missed its check: for six elements, differences between mean shifts were 0.32 V off, where 0.25 was allowed and predicting no change gives 0.44. That supports a large change's direction, and not its size. The other quantities are unchecked. No measured shift was compared for Pr. No measured shift was compared for Zr.", "limits": "There is no silicon channel, gate metal or fixed charge, and the layer was put at the interface by hand. The potentials have no explicit long-range electrostatics. PET-MAD's energies favour large dipoles more than r²SCAN's do, so it probably exaggerates differences between layers. The slab's free faces can set its gap. The melt's height is fixed by an assumed volume for each oxide, which the added thickness mostly repeats.", "note": "This is one small glass. Its step scatters from glass to glass by 0.6 to 1.2 V, depending on the layer, so only the mean of many is a prediction. A state's shares are as our DFT code divides it among the atoms, and another division would give other shares.", "caution": "Some of these results are doubtful; see the notes after them.", "zero_of_the_shifts": "The blank only adds HfO₂ to HfO₂, which should shift nothing, yet its vacuum step lies 0.26 ± 0.05 V from that of the stack with no layer, for an unknown cause. So the zero of these shifts is unsure by about that much, and those from the blank were mostly more negative than the measured ones.", "threshold_shift_of_all_cells_V": {"mean": -0.477, "standard_error": 0.066, "cells": 127, "mean_from_the_stack_with_no_layer": -0.214}, "r2SCAN": {"vacuum_step_hafnia_less_silica_eV": -1.224, "slab_gap_eV": 4.148, "highest_filled_state_shares": {"O": 0.96, "Si": 0.0, "Hf": 0.04, "Pr": 0.0, "Zr": 0.0}, "lowest_empty_state_shares": {"O": 0.37, "Si": 0.01, "Hf": 0.07, "Pr": 0.03, "Zr": 0.52}, "threshold_shift_V": -0.204, "largest_force_left_eV_per_angstrom": 0.336, "dopants": {"Pr": {"effective_coordination_number": 5.31, "oxygen_bond_angstrom": 2.388, "share_of_its_oxygens_on_Si": 0.55, "share_of_its_oxygens_on_Hf": 0.59}, "Zr": {"effective_coordination_number": 5.12, "oxygen_bond_angstrom": 2.065, "share_of_its_oxygens_on_Si": 0.42, "share_of_its_oxygens_on_Hf": 0.63}}, "Si_O_Si_bridges": 41, "oxygens_on_one_Si": 14, "O_O_bonds": 0}, "structure_from_the_learned_potentials": {"cell_angstrom": [10.5, 10.5, 29.0], "elements": "O Si Si Si O O O Si O O O Si Si O Si O Si Si Si O Si O O Si O O O Si Si O O O O O Si O O Si O O Si O O O O Si O O Si O O O O Si O Si O O O Si Si O O Si O O O O O O O O O O O O O O O Hf O O O Hf O O O Hf O O Hf O Hf O O O O Hf O O O Hf O O Hf O O Hf Hf Hf O O O Hf O Hf O O O O O Hf Hf Hf Hf O O O Hf Hf O O Hf O O O Hf Hf Hf O Hf O O O Pr Zr Zr O O Pr O Pr O O O O O Zr O O O Zr O O Pr O", "tags": "0011110000011011100100011010011000111010011111001101010011111000110111101221211111121212122121112112222112212112212122121212211112221222112122211111111111111111111111", "positions_angstrom": [[3.377, 3.662, 5.704], [4.443, 4.417, 6.688], [6.891, 6.205, 8.882], [5.389, 2.235, 11.425], [7.651, 4.496, 15.296], [2.291, 7.506, 11.663], [4.053, 10.207, 8.152], [3.452, 9.07, 7.15], [10.32, 10.194, 5.517], [0.429, 7.787, 6.801], [9.6, 4.135, 7.015], [0.216, 9.569, 13.55], [4.914, 10.123, 9.611], [0.727, 4.237, 5.06], [4.801, 2.456, 14.512], [4.922, 1.042, 10.429], [0.803, 7.877, 11.136], [1.226, 7.245, 8.149], [0.24, 4.218, 8.134], [5.944, 5.135, 9.598], [5.361, 7.169, 6.632], [0.87, 9.965, 7.972], [9.397, 2.346, 5.027], [8.621, 6.981, 11.345], [0.711, 1.368, 9.805], [4.699, 8.564, 6.245], [7.733, 0.371, 11.635], [9.644, 3.925, 5.428], [10.428, 0.563, 8.647], [0.408, 9.205, 11.975], [9.093, 10.386, 9.34], [4.219, 6.012, 6.565], [7.773, 5.666, 7.66], [6.551, 6.678, 5.64], [0.336, 2.707, 10.683], [4.486, 3.5, 10.953], [6.938, 2.726, 11.434], [0.819, 9.331, 6.472], [5.148, 1.858, 13.015], [2.749, 7.837, 7.987], [1.814, 3.294, 5.907], [8.055, 6.458, 9.949], [1.486, 3.295, 11.589], [1.553, 0.392, 16.386], [4.113, 3.885, 14.368], [3.738, 8.284, 11.947], [6.019, 4.172, 6.295], [0.948, 5.666, 8.245], [7.922, 9.893, 10.346], [6.523, 9.787, 9.5], [9.992, 1.498, 7.394], [10.233, 6.722, 11.555], [1.41, 1.772, 5.496], [4.427, 4.594, 9.677], [2.364, 9.515, 6.021], [7.235, 5.285, 6.15], [0.96, 0.505, 13.758], [10.258, 3.768, 9.579], [0.708, 7.939, 9.541], [8.151, 1.878, 12.148], [7.306, 3.272, 16.311], [4.112, 3.984, 8.212], [5.928, 7.349, 8.16], [10.37, 1.303, 5.813], [8.236, 1.766, 13.745], [9.559, 2.361, 11.606], [1.483, 3.366, 7.505], [8.297, 8.556, 11.18], [4.226, 8.999, 10.572], [8.479, 2.191, 16.538], [3.34, 5.598, 10.208], [8.346, 4.826, 5.034], [6.8, 1.363, 18.458], [3.354, 5.381, 22.156], [10.353, 0.13, 22.153], [8.653, 1.511, 20.236], [6.852, 7.909, 21.966], [6.517, 7.781, 14.727], [3.187, 4.365, 17.843], [3.359, 8.273, 19.845], [5.165, 6.732, 20.307], [1.543, 1.516, 20.262], [6.872, 6.662, 18.321], [10.354, 3.907, 23.542], [10.479, 9.32, 17.916], [8.602, 2.614, 23.913], [1.672, 4.011, 20.018], [1.603, 1.244, 22.435], [10.248, 6.826, 18.37], [5.102, 7.866, 23.921], [3.354, 3.906, 23.538], [5.048, 1.622, 20.371], [5.105, 1.243, 22.436], [1.484, 6.804, 20.305], [4.767, 6.002, 16.264], [10.325, 4.307, 18.287], [3.352, 2.655, 21.952], [8.554, 0.402, 18.263], [5.113, 4.046, 19.609], [1.607, 5.054, 23.972], [3.353, 0.128, 22.15], [8.603, 6.499, 22.453], [1.602, 2.613, 23.906], [8.47, 4.03, 20.032], [1.547, 5.546, 18.69], [8.604, 10.31, 23.97], [10.354, 5.383, 22.16], [6.812, 8.0, 19.888], [10.352, 9.163, 23.548], [2.866, 4.875, 15.803], [3.351, 6.745, 18.595], [5.103, 2.612, 23.908], [10.346, 2.659, 21.954], [10.301, 8.237, 19.85], [5.104, 5.053, 23.971], [1.594, 0.266, 18.498], [10.344, 7.91, 21.967], [8.601, 7.867, 23.928], [10.351, 1.489, 18.248], [6.852, 2.657, 21.953], [6.999, 4.04, 17.765], [8.603, 1.246, 22.438], [6.751, 2.755, 19.846], [5.106, 6.495, 22.449], [6.855, 3.906, 23.541], [8.615, 6.756, 20.319], [3.213, 1.573, 18.281], [1.392, 3.757, 15.195], [4.503, 7.404, 14.741], [3.353, 9.162, 23.545], [6.855, 5.382, 22.158], [1.604, 10.309, 23.966], [10.352, 2.842, 19.82], [5.102, 10.308, 23.967], [1.601, 7.867, 23.92], [8.605, 5.055, 23.973], [5.005, 5.644, 18.335], [3.38, 2.837, 19.784], [6.854, 9.161, 23.547], [1.48, 9.34, 20.088], [1.604, 6.496, 22.45], [6.854, 0.128, 22.153], [3.351, 7.906, 21.964], [7.494, 10.001, 16.802], [7.24, 10.278, 14.58], [8.61, 5.436, 18.671], [0.349, 7.844, 16.456], [3.074, 9.412, 18.208], [5.268, 9.2, 19.537], [4.969, 0.124, 17.622], [9.308, 6.936, 15.738], [2.779, 4.982, 12.307], [2.868, 6.278, 14.377], [6.044, 2.438, 15.613], [1.591, 6.308, 16.703], [4.671, 7.154, 12.631], [3.897, 1.307, 15.183], [2.677, 10.261, 14.834], [8.447, 9.286, 19.585], [3.517, 9.351, 13.148], [1.088, 8.645, 14.654], [7.837, 6.342, 14.603], [9.216, 9.462, 14.085], [8.007, 6.294, 12.657], [0.048, 2.074, 15.402], [4.1, 9.061, 15.743]]}, "structure_after_r2SCAN": {"cell_angstrom": [10.5, 10.5, 29.0], "elements": "O Si Si Si O O O Si O O O Si Si O Si O Si Si Si O Si O O Si O O O Si Si O O O O O Si O O Si O O Si O O O O Si O O Si O O O O Si O Si O O O Si Si O O Si O O O O O O O O O O O O O O O Hf O O O Hf O O O Hf O O Hf O Hf O O O O Hf O O O Hf O O Hf O O Hf Hf Hf O O O Hf O Hf O O O O O Hf Hf Hf Hf O O O Hf Hf O O Hf O O O Hf Hf Hf O Hf O O O Pr Zr Zr O O Pr O Pr O O O O O Zr O O O Zr O O Pr O", "tags": "0011110000011011100100011010011000111010011111001101010011111000110111101221211111121212122121112112222112212112212122121212211112221222112122211111111111111111111111", "positions_angstrom": [[3.377, 3.662, 5.704], [4.443, 4.417, 6.688], [6.868, 6.189, 8.871], [5.206, 2.367, 11.373], [6.892, 4.607, 14.868], [2.087, 7.674, 11.485], [4.053, 10.207, 8.152], [3.452, 9.07, 7.15], [10.32, 10.194, 5.517], [0.429, 7.787, 6.801], [9.6, 4.135, 7.015], [-0.254, 9.65, 13.435], [4.859, 10.222, 9.593], [0.727, 4.237, 5.06], [4.289, 2.739, 14.343], [4.781, 1.136, 10.412], [0.568, 7.954, 11.055], [1.226, 7.245, 8.149], [0.24, 4.218, 8.134], [5.882, 5.17, 9.598], [5.361, 7.169, 6.632], [0.87, 9.965, 7.972], [9.397, 2.346, 5.027], [8.478, 7.011, 11.324], [0.642, 1.355, 9.854], [4.699, 8.564, 6.245], [7.715, 0.406, 11.559], [9.644, 3.925, 5.428], [10.428, 0.563, 8.647], [0.025, 9.244, 11.881], [9.066, 10.375, 9.28], [4.219, 6.012, 6.565], [7.773, 5.666, 7.66], [6.551, 6.678, 5.64], [0.263, 2.718, 10.695], [4.323, 3.643, 10.931], [6.78, 2.755, 11.325], [0.819, 9.331, 6.472], [4.935, 2.067, 12.972], [2.749, 7.837, 7.987], [1.814, 3.294, 5.907], [8.029, 6.366, 9.952], [1.411, 3.295, 11.598], [0.969, 0.859, 16.067], [3.621, 4.173, 14.153], [3.53, 8.388, 11.828], [6.019, 4.172, 6.295], [0.948, 5.666, 8.245], [7.858, 9.938, 10.254], [6.456, 9.931, 9.431], [9.992, 1.498, 7.394], [10.086, 6.752, 11.547], [1.41, 1.772, 5.496], [4.342, 4.7, 9.638], [2.364, 9.515, 6.021], [7.235, 5.285, 6.15], [0.349, 0.653, 13.527], [10.23, 3.765, 9.562], [0.527, 7.943, 9.461], [8.007, 1.945, 12.033], [6.689, 3.554, 16.089], [4.112, 3.984, 8.212], [5.928, 7.349, 8.16], [10.37, 1.303, 5.813], [7.985, 1.838, 13.633], [9.423, 2.483, 11.575], [1.483, 3.366, 7.505], [8.094, 8.556, 11.052], [4.182, 9.099, 10.544], [7.907, 2.52, 16.274], [3.254, 5.749, 10.059], [8.346, 4.826, 5.034], [6.136, 1.902, 18.148], [2.643, 6.004, 21.806], [9.642, 0.753, 21.803], [7.964, 2.103, 19.886], [6.141, 8.531, 21.616], [5.954, 8.147, 14.49], [2.502, 4.886, 17.613], [2.682, 8.834, 19.498], [4.421, 7.345, 19.966], [0.887, 2.11, 19.922], [6.159, 7.174, 18.02], [9.643, 4.53, 23.192], [9.8, 9.784, 17.49], [7.891, 3.236, 23.563], [0.972, 4.598, 19.733], [0.892, 1.867, 22.086], [9.624, 7.354, 18.099], [4.391, 8.489, 23.572], [2.643, 4.529, 23.189], [4.352, 2.221, 20.014], [4.394, 1.866, 22.086], [0.826, 7.405, 19.977], [4.187, 6.362, 16.006], [9.662, 4.835, 17.961], [2.641, 3.278, 21.602], [7.882, 0.964, 17.944], [4.469, 4.625, 19.279], [0.896, 5.676, 23.623], [2.642, 0.751, 21.8], [7.892, 7.122, 22.103], [0.891, 3.236, 23.557], [7.8, 4.635, 19.701], [0.866, 6.095, 18.391], [7.892, 10.933, 23.62], [9.643, 6.006, 21.81], [6.146, 8.571, 19.538], [9.641, 9.786, 23.198], [2.187, 5.274, 15.552], [2.631, 7.33, 18.198], [4.392, 3.235, 23.558], [9.635, 3.282, 21.605], [9.619, 8.815, 19.514], [4.393, 5.675, 23.622], [0.944, 0.817, 18.178], [9.633, 8.533, 21.617], [7.89, 8.49, 23.578], [9.709, 1.985, 17.947], [6.141, 3.279, 21.603], [6.466, 4.471, 17.448], [7.892, 1.869, 22.088], [6.094, 3.339, 19.503], [4.394, 7.118, 22.1], [6.144, 4.528, 23.191], [7.926, 7.34, 19.964], [2.531, 2.145, 17.926], [0.831, 4.106, 14.855], [3.936, 7.79, 14.558], [2.642, 9.784, 23.195], [6.144, 6.004, 21.808], [0.893, 10.932, 23.617], [9.675, 3.412, 19.475], [4.391, 10.931, 23.618], [0.89, 8.49, 23.57], [7.894, 5.677, 23.624], [4.293, 6.219, 18.069], [2.691, 3.417, 19.426], [6.142, 9.784, 23.198], [0.765, 9.936, 19.749], [0.892, 7.119, 22.1], [6.143, 0.751, 21.803], [2.64, 8.529, 21.615], [6.778, 10.422, 16.562], [6.75, 10.424, 14.364], [7.952, 5.996, 18.288], [-0.547, 8.184, 16.132], [2.429, 9.988, 17.918], [4.617, 9.769, 19.194], [4.318, 0.69, 17.31], [8.372, 6.94, 15.912], [2.54, 5.182, 12.154], [2.349, 6.598, 14.096], [5.381, 2.656, 15.582], [0.817, 6.685, 16.332], [4.376, 7.205, 12.525], [3.289, 1.61, 14.874], [2.121, 10.526, 14.671], [7.78, 9.851, 19.265], [3.248, 9.418, 13.066], [0.725, 8.836, 14.518], [7.109, 6.527, 14.461], [8.828, 9.325, 14.199], [7.796, 6.45, 12.653], [-0.522, 2.377, 15.072], [3.576, 9.444, 15.62]]}, "notes_on_the_results": {"known_limit": "Where our DFT code holds a lanthanide's 4f shell in the core, it uses pslibrary's PAW files with an added f projector. That projector was set by agreement with VASP, so a repeat in VASP isn't wholly independent. "}, "run_times": ["melt and quench of 2 cells with the learned potential PET-MAD, 64 runs (166 atoms): 2,256 to 5,454 s each on 4 vCPUs (AMD EPYC, Intel Xeon).", "r²SCAN relaxation in our DFT code, 128 runs (166 atoms): 138 to 1,035 s each on 16 vCPUs (AMD EPYC, Intel Xeon).", "HSE06 single point in our DFT code, 4 runs (166 atoms): 427 to 1,024 s each on 16 vCPUs (AMD EPYC, Intel Xeon)."]}